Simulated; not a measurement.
{"formula": "Sr2PN3", "space_group": "Cmce", "property": "electric field gradients and quadrupole couplings", "method": {"name": "r²SCAN", "program": "dft", "known_error": "In our tests on 74 crystals, 83 quadrupole couplings of various elements lay typically 10% from the measured ones, and within 25% four times in five, though small ones can be far off."}, "notes": ["The gradients are for atoms at rest. Vzz is the tensor's principal value of largest size. A coupling is the size of eQVzz/h, for the isotope's tabulated quadrupole moment Q (Stone, IAEA, INDC(NDS)-0833, 2021). A site's number counts its element's sites in the structure's order.", "The remaining notes are on the crystal's structure and ground state.", "The gap in r²SCAN is typically 20 to 30% too narrow, by our tests."], "values": {"sites": {"Sr1": {"Vzz_1e21_V_per_m2": 6.2, "asymmetry": 0.3, "isotope": "87Sr", "quadrupole_coupling_size_MHz": 45.8, "highest_NQR_line_MHz": 7.57}, "Sr2": {"Vzz_1e21_V_per_m2": 7.38, "asymmetry": 0.47, "isotope": "87Sr", "quadrupole_coupling_size_MHz": 54.4, "highest_NQR_line_MHz": 8.9}, "P": {"Vzz_1e21_V_per_m2": -5.78, "asymmetry": 0.52}, "N1": {"Vzz_1e21_V_per_m2": 5.58, "asymmetry": 0.19, "Vzz_axis": "at 14° to its shortest bond (to P)", "isotope": "14N", "quadrupole_coupling_size_MHz": 2.76, "highest_NQR_line_MHz": 2.2}, "N2": {"Vzz_1e21_V_per_m2": 3.3, "asymmetry": 0.12, "Vzz_axis": "towards a neighbouring P", "isotope": "14N", "quadrupole_coupling_size_MHz": 1.63, "highest_NQR_line_MHz": 1.27}, "N3": {"Vzz_1e21_V_per_m2": 3.57, "asymmetry": 0.17, "Vzz_axis": "towards a neighbouring P", "isotope": "14N", "quadrupole_coupling_size_MHz": 1.76, "highest_NQR_line_MHz": 1.4}}}, "structure": {"cell": {"a": 5.357, "b": 10.848, "c": 11.929}, "sites": [["Sr", "8f", 0, 0.0568, 0.1425], ["Sr", "8f", 0, 0.1395, 0.5755], ["P", "8f", 0, 0.2424, 0.3317], ["N", "8e", 0.25, 0.2801, 0.25], ["N", "8f", 0, 0.0947, 0.3591], ["N", "8f", 0, 0.165, 0.9387]], "relaxed_in": "r²SCAN", "starting_structure": "a calculated one from the Alexandria database"}, "ground_state": {"method": "r²SCAN", "program": "dft", "energy_above_hull_meV_per_atom": 0, "magnetic_order": "none"}, "notes_on_the_results": {"notes": ["By Löwdin's projections, N1's p orbital along the axis of Vzz holds 1.30 electrons, and the two across it 1.58 each on average; N2's p orbital along the axis of Vzz holds 1.34 electrons, and the two across it 1.52 each on average; N3's p orbital along the axis of Vzz holds 1.33 electrons, and the two across it 1.52 each on average. These counts move charge from anions to cations, so they compare only between sites with like neighbours, and to about 0.03 electron. In our tests such counts followed large changes of a gradient, but not always those of about 10%."]}, "run_times": {"this_property": ["r²SCAN single point with electric field gradients (24 atoms, 144 k-points): 7 s on 16 vCPUs (AMD EPYC).", "r²SCAN single point (24 atoms, 144 k-points): 12 s on 16 vCPUs (AMD EPYC).", "Together these used 5.1 vCPU-minutes."]}}